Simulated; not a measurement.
{"formula": "PtGaTaO6", "space_group": "P4_2nm", "property": "relaxed structure and formation energy", "method": {"name": "r²SCAN", "program": "our DFT code", "known_error": "On oxides and halides in our tests, it missed measured formation enthalpies by 0.07 eV per atom and volumes by 1% on average. Its competing phases and elements may have used any of our builds. Put on one zero, their energies agreed within 0.13 meV per atom in nine of ten, but about one magnetic run in fifty ended in another state."}, "notes": ["A learned potential took the relaxation's first steps, and DFT finished it. No distortion of lower symmetry was looked for, except any that an order of spins or orbitals brings, so the crystal may be unstable against one.", "The values with spin–orbit coupling rest on a further run, with no atom moved. All the others leave it out. In our tests on six compounds, our DFT code and VASP differed by 0.01 eV per atom on average in the coupling's effect on the formation energy.", "The hull is built from a list of measured and predicted phases of these elements, in the same method. Most of those were relaxed by a learned potential and then loosely by DFT, which in a few left the potential's cell as it was.", "In our tests the cohesive energies of 22 transition metals missed by 0.4 eV per atom on average, and a compound carries its elements' errors in proportion.", "A label such as O1 counts that element's sites, in the structure's order.", "The formation energy is relative to fcc Pt, α-Ga, bcc Ta and O₂ molecules.", "Our list of phases has no other structure of this formula, so none was compared.", "In our tests on compounds of Rh, Ir, Pd, Pt or Au with oxygen or a halogen, the gap in r²SCAN was typically 30 to 50% narrower than HSE06's, which may itself be too wide."], "values": {"formation_energy_eV_per_atom": -1.972, "energy_above_hull_meV_per_atom": 27, "cohesive_energy_eV_per_atom": 5.7, "band_gap_eV": 1.52, "gap_is_direct": false, "least_direct_gap_eV": 1.79, "density_g_per_cm3": 9.19, "volume_Å3_per_atom": 10.88, "magnetic_order": "none", "formation_energy_with_spin_orbit_eV_per_atom": -1.983, "band_gap_with_spin_orbit_eV": 1.56, "least_direct_gap_with_spin_orbit_eV": 1.8, "dimensions_of_bonding": 3, "is_polar": true, "nearest_neighbours_Å": {"Ga–O": 1.96, "Ta–O": 1.97, "Pt–O": 2.0}, "neighbours": {"Pt": "6 O (4 at 2.00 and 2 at 2.03 Å) [PtO₆ octahedron, angles 78 to 101°]", "Ga": "6 O (2 at 1.96, 2 at 1.97 and 2 at 2.00 Å) [GaO₆ octahedron, angles 79 to 101°]", "Ta": "6 O (2 at 1.97, 2 at 1.98 and 2 at 2.01 Å) [TaO₆ octahedron, angles 80 to 99°]", "O1": "1 Ga at 1.96 Å, 1 Pt at 2.00 Å and 1 Ta at 2.01 Å", "O2": "1 Ta at 1.98 Å, 1 Ga at 2.00 Å and 1 Pt at 2.00 Å", "O3": "1 Ga at 1.97 Å, 1 Ta at 1.97 Å and 1 Pt at 2.03 Å"}, "shortest_distances_of_other_pairs_Å": {"Pt–Ta": 3.06, "Pt–Ga": 3.06, "Ga–Ta": 3.06}, "lowest_mixture_of_other_formulas": [{"formula": "GaTaO4", "space_group": "P2/c", "share_of_atoms": 0.667, "formation_energy_eV_per_atom": -2.687, "structure_is_by_analogy": true}, {"formula": "PtO2", "space_group": "Pnnm", "share_of_atoms": 0.333, "formation_energy_eV_per_atom": -0.625, "structure_is_from": "the Materials Project"}], "energy_above_that_mixture_meV_per_atom": 27}, "structure": {"cell": {"a": 4.619, "c": 9.177}, "sites": [["Pt", "2a", 0, 0, 0], ["Ga", "2a", 0, 0, 0.3332], ["Ta", "2a", 0, 0, 0.6669], ["O", "4c", 0.1928, 0.1928, 0.169], ["O", "4c", 0.1939, 0.1939, 0.5015], ["O", "4c", 0.1982, 0.1982, 0.829]], "relaxed_in": "r²SCAN", "before_relaxation": {"source": "a calculated one from the Alexandria database", "space_group": "P4_2nm", "cell": {"a": 4.677, "c": 9.283}, "sites": [["Pt", "2a", 0, 0, 0], ["Ga", "2a", 0, 0, 0.3329], ["Ta", "2a", 0, 0, 0.6667], ["O", "4c", 0.1932, 0.1932, 0.169], ["O", "4c", 0.1937, 0.1937, 0.5025], ["O", "4c", 0.1973, 0.1973, 0.8284]]}}, "notes_on_the_results": {"notes": ["Through its 6 O, Pt shares edges with 1 Ga and 1 Ta, and corners with 4 Ga and 4 Ta. Through its 6 O, Ga shares edges with 1 Pt and 1 Ta, and corners with 4 Pt and 4 Ta. Through its 6 O, Ta shares edges with 1 Pt and 1 Ga, and corners with 4 Pt and 4 Ga.", "No moments survive from a start with parallel spins.", "The band gap is indirect, from M to Γ. The least direct gap lies at A."]}, "run_times": {"relaxation_and_ground_state": ["The learned potential PET-MAD, first guess at the structure, which DFT may not use (18 atoms): 18 s on 4 vCPUs (AMD EPYC).", "Our DFT code, r²SCAN single point, 3 runs (18 atoms): from 14 s (75 k-points, spin-polarised) to 26 s (192 k-points) on 4 vCPUs (AMD EPYC), summing to 54 s.", "Our DFT code, r²SCAN relaxation (18 atoms, 75 k-points, 7 steps): 28 s on 4 vCPUs (AMD EPYC).", "Our DFT code, r²SCAN single point with band energies (18 atoms, 75 k-points, bands at 58 k-points): 10 s on 16 vCPUs (AMD EPYC).", "Our DFT code, r²SCAN single point with band energies, 2 runs (18 atoms, 75 k-points): 14 s (bands at 23 k-points) and 16 s (bands at 6 k-points) on 4 vCPUs (AMD EPYC).", "Our DFT code, r²SCAN+SOC single point with band energies (18 atoms, 36 k-points, bands at 11 k-points): 13 s on 16 vCPUs (AMD EPYC).", "Together these used 15 vCPU-minutes."]}}